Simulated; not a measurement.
{"formula": "LuMn2Ge2", "space_group": "I4/mmm", "property": "magnetocrystalline anisotropy and orbital moments", "method": {"name": "r²SCAN with spin–orbit coupling, in the projected form, by second variation, summed by tetrahedra", "program": "dft", "known_error": "On 20 ferromagnetic metals in our tests, given their measured structures and orders, it had the measured easy direction for 16 and the anisotropy constant within a factor of two for 10, but another order can reverse its sign. r²SCAN has no unique form for spins that can tilt. On 60 random magnets with small cells, in the DFT code but with smearing, older PAW data and coarser k-meshes, the spin–orbit part in its multicollinear form, which we trust less, differed from the projected form's by a median of 21%, and had the other sign for 6. In the projected form, second variation came within 10% of self-consistent runs for 56 of the 58 of those that had both."}, "notes": ["In the calculated order, spins are opposed in half of the Mn–Mn pairs at 2.81 Å and in half at 3.97 Å. The real crystal's pattern can be another.", "The anisotropy is for 0 K, and includes the dipolar energy. We haven't tested the orbital moments against measurements.", "The remaining notes are on the crystal's structure and ground state.", "r²SCAN can give a metal moments that are too large, or that the real one lacks, and can choose the wrong order.", "r²SCAN's large moments on Mn made several metals' volumes over 5% too large in our tests."], "caution": "The crystal's structure or ground state is in some doubt; see the notes after the results.", "structure": {"cell": {"a": 3.974, "c": 10.921}, "sites": [["Lu", "2a", 0, 0, 0], ["Mn", "4d", 0, 0.5, 0.25], ["Ge", "4e", 0, 0, 0.3875]], "relaxed_in": "r²SCAN", "starting_structure": "a calculated one from the Materials Project"}, "values": {"anisotropy_constant_MJ_per_m3": 0.47, "anisotropy_energy_meV_per_magnetic_atom": 0.13, "easy_axis": "[0 −0.94 1]", "hard_axis": "[0 1 0.12]", "direction_is_clear_of_the_k_point_error": true, "orbital_moments_μB": {"spins along [0 −0.94 1]": {"Lu": -0.004, "Mn": 0.012}, "spins along a": {"Lu": 0.0, "Mn": 0.014}}}, "ground_state": {"method": "r²SCAN", "program": "dft", "energy_above_hull_meV_per_atom": 0, "magnetic_order": "antiferromagnetic"}, "notes_on_the_results": {"notes": ["Spin–orbit coupling is added to the collinear state by second variation. In r²SCAN the spin moments within atomic spheres are Lu ±0.05, Mn ±3.38 μB.", "The easiest direction is [0 −0.94 1]. Spins along a cost 0.127 meV per magnetic atom more, and along [0 1 0.12], the hardest, 0.298. The barrier between the first two is K = 0.47 MJ/m³, to within about 0.04 from the k-points and how they are summed. The order has less symmetry than the crystal, and this is for the domain whose spins are reversed by the shortest step along b and kept by that along a.", "In meV per magnetic atom, the energy along a less that along [0 −0.94 1] is made of +0.174 from spin–orbit coupling in second variation with smearing, −0.021 from removing the smearing and −0.026 from the dipolar fields between the atoms (without a sample's shape). Half the change in each element's spin–orbit energy is Lu +0.078, Mn +0.095, Ge −0.007. That splits what two elements cause together equally between them, and would add up to the first part if second order were exact.", "Orbital moments are means over a site's atoms, projected on orthogonalised (Löwdin) atomic orbitals, in second variation, and positive where parallel to the atom's spin.", "The dipolar part is summed over the spin density of the run without spin–orbit coupling. It leaves out each atom's field on itself, taking an atom to be all the points that lie nearest to it. With touching spheres as the atoms, it would be −0.024 meV per magnetic atom, in place of −0.026.", "In its projected form, r²SCAN sees the spin density only along the direction that is being tested, so a tilt of the spins away from that direction has no exchange field.", "The finest k-mesh has 1,920 points. The directions' energies are summed on it by tetrahedra, which have no smearing but converge more slowly with the k-mesh. The density, the spin and orbital moments and the elements' shares have a Gaussian smearing of 0.1 eV. The PAW data and the cutoff, of 528 eV, are the defaults of the DFT code.", "The remaining notes are on the crystal's structure and ground state.", "In its magnetic order, a distortion strains the crystal by up to 0.9% and shifts atoms by up to 0.02 Å, which is averaged out in the structure that is given."]}, "run_times": {"this_property": ["r²SCAN single point (10 atoms, 240 k-points, spin-polarised): 16 s on 8 vCPUs (Intel Xeon).", "NumPy and SciPy, dipolar sum over the spin density: 3 s on 8 vCPUs (Intel Xeon).", "r²SCAN single point with force-theorem magnetic anisotropy, continued from the converged state (10 atoms, 240 k-points, 1,920-point k-mesh for the non-self-consistent bands, spin-polarised): 4.5 min on 8 vCPUs (Intel Xeon).", "Together these used 39 vCPU-minutes."]}}